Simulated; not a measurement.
{"material": "amorphous Mg₀.₆Hf₀.₄O₁.₄ on InGaAs₂", "family": "amorphous insulators on silicon, germanium and other cubic channels", "design": {"channel": "InGaAs2", "host": "Mg", "guest": "Hf", "share": 0.4, "nitrogen": 0}, "what": "one cell of amorphous Mg₀.₆Hf₀.₄O₁.₄", "formula": "Hf19Mg28O66", "method": "Quenched from the melt with the learned potential PET-MAD, which also gave the vibrations, and relaxed with its cell in r²SCAN (our DFT code). The gap with vibrations is from one snapshot, so its difference from the gap at rest is noisy. A gap is at Γ. It passes over one filled level for every 20 anions, and up to as many empty ones that are spread over fewer than ten atoms. The optical permittivity is from r²SCAN in VASP.", "check_against_measurements": {"summary": "This method failed its check, against internal photoemission from one group on 12 channels and photoemission from seven groups on silicon. Between channels, a change in the insulator's conduction edge over the channel's valence edge was 0.68 eV off (root mean square), where 0.5 was allowed and predicting no change gives 0.70. A change of insulator was 0.69 eV off for electrons, against 0.64, and 0.87 for holes, against 0.92. Without silica, both were about twice as far off as predicting no change. Against internal photoemission, the conduction edges of insulators other than silica lay 0.5 eV too low on silicon, on average, and 0.5 eV too high on germanium. Barriers for holes were 0.7 eV too high on average, and Al₂O₃'s and HfO₂'s on silicon 0.9 to 2.3 eV too high. Nine of the alloy channels weren't compared, SiGe among them. The channel's gap, which the barrier for electrons subtracts, is unchecked, as are the density, the permittivity and the bonds.", "properties": {}}, "caveats": ["By our own rule, a cell is partly crystallised if its cations' strongest Bragg peak is over half a perfect crystal's. Glassy ones have 0.15 to 0.4 of it, and some lie between.", "The hybrid's gaps of these glasses can miss those of real films by about 2 eV either way. Silica's is 9.9 eV against a measured 8.9 (Afanas'ev and Stesmans, 2000)."], "quench_ps": 14.1, "partly_crystallised": false, "density_g_cm3": 6.059, "optical_permittivity_zz": 3.376, "gap_ev": {"r2scan": 4.19, "hse06": 5.183, "dielectric_dependent_pbe0": 6.355, "dielectric_dependent_pbe0_with_vibrations": 6.266}, "cations": {"Hf": {"anions_around": 6.263, "median_bond_angstrom": 2.103}, "Mg": {"anions_around": 4.571, "median_bond_angstrom": 2.006}}, "largest_force_left_ev_angstrom": 0.047, "structure_from_learned_potential": {"lattice_angstrom": [[11.207, 0.0, 0.0], [0.0, 11.207, 0.0], [0.0, 0.0, 11.207]], "sites_fractional": [["O", 0.7405, 0.2285, 0.7455], ["O", 0.5669, 0.3894, 0.8543], ["O", 0.4968, 0.284, 0.6406], ["O", 0.3835, 0.5323, 0.8721], ["Mg", 0.3903, 0.6848, 0.9419], ["Mg", 0.8256, 0.2784, 0.6021], ["Hf", 0.1253, 0.0415, 0.6837], ["Mg", 0.4208, 0.4345, 0.7391], ["O", 0.9425, 0.0035, 0.1407], ["Mg", 0.5217, 0.6668, 0.5297], ["O", 0.7839, 0.2303, 0.1987], ["Mg", 0.8811, 0.7926, 0.8082], ["Mg", 0.7101, 0.4121, 0.7623], ["O", 0.657, 0.1469, 0.9523], ["O", 0.9569, 0.3892, 0.6273], ["Mg", 0.4439, 0.2359, 0.3045], ["Hf", 0.2618, 0.8235, 0.3698], ["O", 0.7976, 0.7126, 0.9479], ["O", 0.9181, 0.6748, 0.674], ["Hf", 0.2507, 0.2149, 0.881], ["O", 0.8982, 0.4516, 0.3386], ["Hf", 0.7777, 0.0896, 0.0757], ["O", 0.5335, 0.0152, 0.7606], ["Hf", 0.1128, 0.5135, 0.0047], ["O", 0.1851, 0.8707, 0.5246], ["O", 0.2653, 0.0467, 0.8077], ["Hf", 0.5416, 0.3945, 0.4984], ["Mg", 0.0251, 0.4078, 0.4595], ["O", 0.1814, 0.3855, 0.5352], ["O", 0.0384, 0.6413, 0.8891], ["O", 0.5936, 0.7874, 0.2593], ["O", 0.4123, 0.8088, 0.5012], ["O", 0.4981, 0.8104, 0.9825], ["Hf", 0.9614, 0.6308, 0.301], ["O", 0.2167, 0.6478, 0.6152], ["O", 0.9325, 0.8352, 0.4836], ["O", 0.8981, 0.1328, 0.9448], ["O", 0.4473, 0.5643, 0.1099], ["O", 0.4295, 0.2221, 0.9132], ["Mg", 0.8337, 0.0779, 0.791], ["Mg", 0.32, 0.2619, 0.5719], ["Mg", 0.5713, 0.6113, 0.2303], ["O", 0.1811, 0.9114, 0.0362], ["Mg", 0.2928, 0.6032, 0.1812], ["O", 0.0786, 0.4192, 0.8527], ["O", 0.3823, 0.3501, 0.4235], ["O", 0.9499, 0.0802, 0.6564], ["O", 0.3831, 0.9007, 0.2534], ["Mg", 0.4077, 0.9434, 0.8755], ["O", 0.8117, 0.6597, 0.4086], ["Mg", 0.1129, 0.3404, 0.6947], ["Hf", 0.569, 0.1891, 0.7921], ["Mg", 0.9649, 0.2928, 0.9096], ["O", 0.0952, 0.852, 0.7254], ["O", 0.9663, 0.5762, 0.1163], ["O", 0.7969, 0.9854, 0.3304], ["O", 0.6791, 0.8889, 0.4983], ["Mg", 0.8697, 0.8341, 0.0584], ["Hf", 0.0586, 0.7386, 0.5753], ["O", 0.584, 0.5497, 0.4007], ["Mg", 0.5156, 0.1611, 0.0545], ["Mg", 0.5188, 0.9137, 0.4076], ["O", 0.7212, 0.921, 0.0573], ["Hf", 0.8182, 0.5598, 0.0163], ["O", 0.9787, 0.8814, 0.9258], ["O", 0.6975, 0.5158, 0.1389], ["O", 0.2657, 0.3672, 0.0087], ["Mg", 0.7571, 0.501, 0.4296], ["O", 0.1667, 0.98, 0.2943], ["O", 0.1778, 0.4778, 0.1892], ["O", 0.0964, 0.7655, 0.3039], ["Mg", 0.04, 0.0321, 0.998], ["Hf", 0.6821, 0.1299, 0.3452], ["O", 0.8382, 0.4503, 0.8763], ["O", 0.9907, 0.051, 0.4261], ["Hf", 0.8478, 0.9948, 0.5294], ["O", 0.1728, 0.1482, 0.0447], ["O", 0.5189, 0.0894, 0.3946], ["O", 0.2933, 0.1778, 0.2414], ["O", 0.3109, 0.7991, 0.8243], ["Hf", 0.1765, 0.2995, 0.167], ["Hf", 0.5532, 0.8976, 0.1197], ["Mg", 0.781, 0.7311, 0.5725], ["Hf", 0.2729, 0.0158, 0.1475], ["Hf", 0.2659, 0.5319, 0.49], ["Hf", 0.4445, 0.4205, 0.9945], ["O", 0.5007, 0.3111, 0.1396], ["O", 0.8819, 0.78, 0.2252], ["O", 0.0183, 0.342, 0.0749], ["Mg", 0.6586, 0.3567, 0.193], ["Hf", 0.1421, 0.7914, 0.9042], ["O", 0.7662, 0.1542, 0.5009], ["O", 0.6295, 0.7103, 0.6539], ["Mg", 0.9285, 0.3217, 0.2286], ["O", 0.6208, 0.3085, 0.3571], ["O", 0.7955, 0.9193, 0.7087], ["O", 0.2248, 0.6612, 0.0249], ["O", 0.2839, 0.3189, 0.7388], ["Hf", 0.9861, 0.9262, 0.2975], ["Mg", 0.9631, 0.5246, 0.7615], ["O", 0.4203, 0.0176, 0.0451], ["O", 0.3067, 0.6448, 0.3496], ["O", 0.0738, 0.2754, 0.3156], ["Mg", 0.1414, 0.1312, 0.3951], ["O", 0.4261, 0.5224, 0.5833], ["O", 0.7087, 0.4204, 0.5809], ["Mg", 0.6244, 0.8842, 0.6781], ["Mg", 0.7469, 0.8122, 0.3386], ["Mg", 0.3035, 0.7989, 0.6483], ["O", 0.6102, 0.0754, 0.1778], ["O", 0.2085, 0.1298, 0.5566], ["O", 0.0873, 0.1882, 0.7969], ["O", 0.0667, 0.5882, 0.4521]]}, "structure_after_r2scan": {"lattice_angstrom": [[11.458, 0.158, -0.039], [0.158, 11.221, 0.062], [-0.039, 0.062, 10.933]], "sites_fractional": [["O", 0.7352, 0.2254, 0.7416], ["O", 0.5628, 0.3875, 0.8564], ["O", 0.4947, 0.2866, 0.6385], ["O", 0.375, 0.5303, 0.8683], ["Mg", 0.3909, 0.6791, 0.9481], ["Mg", 0.8243, 0.2864, 0.6016], ["Hf", 0.1263, 0.0346, 0.6773], ["Mg", 0.4142, 0.4324, 0.7337], ["O", 0.947, 0.0055, 0.1422], ["Mg", 0.5185, 0.6707, 0.5146], ["O", 0.781, 0.2317, 0.1971], ["Mg", 0.9019, 0.7945, 0.8004], ["Mg", 0.7054, 0.4062, 0.7689], ["O", 0.6579, 0.1401, 0.9554], ["O", 0.9594, 0.382, 0.6265], ["Mg", 0.4357, 0.2462, 0.3019], ["Hf", 0.2629, 0.8273, 0.3794], ["O", 0.8066, 0.7119, 0.9403], ["O", 0.9296, 0.6702, 0.6657], ["Hf", 0.254, 0.2053, 0.8804], ["O", 0.8959, 0.4485, 0.3383], ["Hf", 0.7822, 0.0871, 0.088], ["O", 0.5308, 0.0157, 0.7609], ["Hf", 0.1133, 0.5124, 0.003], ["O", 0.1887, 0.8871, 0.5385], ["O", 0.2661, 0.0387, 0.8031], ["Hf", 0.5407, 0.3985, 0.496], ["Mg", 0.0277, 0.3982, 0.4582], ["O", 0.1847, 0.3836, 0.5349], ["O", 0.0417, 0.6423, 0.8885], ["O", 0.6017, 0.7814, 0.253], ["O", 0.4074, 0.8149, 0.5054], ["O", 0.4998, 0.8043, 0.9828], ["Hf", 0.9612, 0.6214, 0.3028], ["O", 0.2185, 0.6541, 0.5992], ["O", 0.9119, 0.8381, 0.4894], ["O", 0.8963, 0.137, 0.9513], ["O", 0.4464, 0.5601, 0.1057], ["O", 0.4305, 0.219, 0.9137], ["Mg", 0.8309, 0.0785, 0.7991], ["Mg", 0.3226, 0.2584, 0.5667], ["Mg", 0.5737, 0.6105, 0.2191], ["O", 0.1876, 0.91, 0.0382], ["Mg", 0.2957, 0.5933, 0.1817], ["O", 0.0786, 0.4186, 0.85], ["O", 0.3793, 0.3689, 0.4168], ["O", 0.9522, 0.0773, 0.6686], ["O", 0.3841, 0.9054, 0.2667], ["Mg", 0.4077, 0.9383, 0.8745], ["O", 0.8115, 0.6575, 0.4016], ["Mg", 0.1163, 0.3329, 0.6932], ["Hf", 0.5686, 0.1857, 0.7934], ["Mg", 0.9708, 0.2894, 0.9085], ["O", 0.0857, 0.8431, 0.7254], ["O", 0.9665, 0.572, 0.1151], ["O", 0.8041, 0.9873, 0.3247], ["O", 0.6589, 0.9608, 0.49], ["Mg", 0.8738, 0.8316, 0.0539], ["Hf", 0.0617, 0.7415, 0.5601], ["O", 0.5838, 0.549, 0.3916], ["Mg", 0.5189, 0.1558, 0.0586], ["Mg", 0.4945, 0.9393, 0.4192], ["O", 0.7258, 0.9179, 0.0605], ["Hf", 0.8207, 0.5587, 0.0133], ["O", 0.9842, 0.8831, 0.9293], ["O", 0.7004, 0.5133, 0.1348], ["O", 0.2631, 0.3631, 0.011], ["Mg", 0.7533, 0.5013, 0.424], ["O", 0.1648, 0.9728, 0.2916], ["O", 0.1782, 0.475, 0.1986], ["O", 0.0875, 0.7688, 0.3545], ["Mg", 0.0422, 0.0341, 0.9989], ["Hf", 0.6657, 0.1179, 0.3654], ["O", 0.8385, 0.45, 0.8715], ["O", 0.0004, 0.0432, 0.4396], ["Hf", 0.8509, 0.0053, 0.536], ["O", 0.1741, 0.146, 0.0472], ["O", 0.4943, 0.1116, 0.4053], ["O", 0.2874, 0.176, 0.25], ["O", 0.3096, 0.7952, 0.8287], ["Hf", 0.1712, 0.2977, 0.1704], ["Hf", 0.5616, 0.8951, 0.1164], ["Mg", 0.7947, 0.7212, 0.5692], ["Hf", 0.2761, 0.0146, 0.1498], ["Hf", 0.2653, 0.526, 0.4796], ["Hf", 0.4375, 0.4138, 0.9914], ["O", 0.4997, 0.3082, 0.1399], ["O", 0.8955, 0.7788, 0.2236], ["O", 0.0186, 0.3417, 0.0761], ["Mg", 0.6555, 0.3534, 0.1928], ["Hf", 0.1444, 0.7895, 0.9073], ["O", 0.786, 0.1698, 0.4868], ["O", 0.6362, 0.7338, 0.616], ["Mg", 0.9235, 0.3144, 0.2296], ["O", 0.615, 0.3038, 0.36], ["O", 0.7953, 0.9233, 0.7088], ["O", 0.2232, 0.6572, 0.029], ["O", 0.2854, 0.3134, 0.7395], ["Hf", 0.9839, 0.9264, 0.3043], ["Mg", 0.9639, 0.5199, 0.7548], ["O", 0.4225, 0.0155, 0.0472], ["O", 0.306, 0.6515, 0.3454], ["O", 0.0684, 0.2699, 0.3191], ["Mg", 0.1428, 0.1251, 0.3937], ["O", 0.4253, 0.5302, 0.5793], ["O", 0.7041, 0.4266, 0.5831], ["Mg", 0.6292, 0.8997, 0.6664], ["Mg", 0.7529, 0.8161, 0.3276], ["Mg", 0.3031, 0.7934, 0.6524], ["O", 0.6102, 0.0687, 0.1897], ["O", 0.2059, 0.1355, 0.5577], ["O", 0.0921, 0.185, 0.8017], ["O", 0.0664, 0.573, 0.4495]]}, "run_times": ["r²SCAN and HSE06 on the channel's crystal in our DFT code (8 atoms): 279 s on 16 vCPUs (AMD EPYC).", "melt, quench and vibrations of the glass with PET-MAD, 6 runs (113 atoms): 3,678 to 3,972 s each on 4 vCPUs (AMD EPYC).", "r²SCAN relaxation of the glass in our DFT code, 6 runs (113 atoms): 161 to 482 s each on 16 vCPUs (AMD EPYC, Intel Xeon).", "levels of the glass in our DFT code, once with HSE06 and twice with dielectric-dependent PBE0, 6 runs (113 atoms): 420 to 601 s each on 16 vCPUs (AMD EPYC).", "melt and quench of the insulator on the channel with PET-MAD, 10 runs (256 atoms): 572 to 1,459 s each on 16 vCPUs (AMD EPYC, Intel Xeon).", "r²SCAN relaxation of the stack in our DFT code, 10 runs (256 atoms): 349 to 1,620 s each on 16 vCPUs (AMD EPYC)."]}